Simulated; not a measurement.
{"step": "Ru(EtCp)2* → Ru(cyclo[C(CH2CH3)CCHCHCH])(EtCp)* + H*", "covered_by": "NH*, 10 in the cell, or 5.9 a nm²", "abbreviations": {"EtCp": "ethylcyclopentadienyl, C7H9"}, "face": "Ru(10-15)", "about": "Part of a network of reactions for the thermal atomic layer deposition of Ru on itself. The slab was cut from the crystal at rev-vdW-DF2's lattice (a = 2.711, c = 4.276 Å), and is 7.2 Å thick, with its lowest 50% of atoms held. It has narrow (0001) terraces, between steps of both close-packed sorts. In rev-vdW-DF2's tests of this slab with Cl, CO and an adatom, a finer k-mesh than the energies' moved an energy of adsorption by up to 0.01 eV (0.6%), a wider cell (where the site was the same) by 0.01 eV (0.6%), and more held layers by 0.13 eV (7.0%), where the percentages are of those energies' mean size.", "method": "Plane-wave PAW DFT in our DFT code. rev-vdW-DF2 made the structures and vibrations, from starts that learned potentials proposed, and r²SCAN+rVV10, optB88-vdW and RPBE are single points on those structures. optB88-vdW is close kin to rev-vdW-DF2, so their agreement shows little. RPBE has no dispersion, so it binds large fragments too weakly, to the slab and to each other. A star marks what is adsorbed. Energies are electronic, with no zero-point energy unless they say so. PET-MAD ran with D3 dispersion. The slab is Ru100, with its lowest 50 atoms held, in a cell of 1.69 nm² by 25 Å, with a dipole correction. Its k-mesh is 2×2 shifted for structures and 2×2 shifted for energies, which are extrapolated from a Gaussian smearing of 0.2 eV. Each energy had a search for lower electronic states. rev-vdW-DF2's also tested for a magnet, and the other methods have spin only where it found one. In a bond or a structure the slab's atoms are marked (s) and the layer's (l), and z is from the slab's highest atom under the layer alone. Atoms count as bonded within 1.22 times the sum of their covalent radii plus 0.1 Å, and hollows of different stacking aren't told apart. Wavenumbers are with the slab held still, so by the reduced mass the stretch of a bond to one of its atoms is too low, by up to about half where that atom is much the lighter. The layer is held still too, so the stretch of a heavy atom's bond to one of its light atoms can be several times too low. The layer's copies are spectators, and whatever the equation names is added to them. Every structure has that same count, which stay whole on the slab but are arranged anew, and its energy is taken against the layer alone, as its own search arranged it, which needn't be the lowest way. What is added can squeeze the spectators into the rest of a small cell, which can cost more than on a wide face at this coverage. Only a metal atom that is added, bare or in a complex, may bond to spectators, and not if one of its ligands is their like. Any other bond to one counts as another species, and so as another step. Whether such a layer would form, or last at a process's temperature, isn't tested here. Each reactant and product is at its lowest found, in a cell of its own with the whole layer. But Ru(EtCp)2* was sought by landing the free molecule, so a lower form may lie behind a barrier. A path may pass through such a form, and the values still count from the given one.", "the_layer_alone_in_rev-vdW-DF2": {"copies_by_their_bonds": {"N to 3 Ru": 8, "N to 4 Ru": 2}}, "search": "The learned potential PET-MAD began 18 scans and 40 guesses with the bonds half made, tried tops in 80 further arrangements of the spectators, and refined the lowest. DFT tried 3 of its lowest paths, and a lower one may exist. Moves between sites, of the spectators too, are taken to be faster than the step.", "known_errors": ["Against 15 barriers of small molecules on Ru, Rh, Ir and NiAl, derived from measurements (three are those of functionals that match molecular beams, one of them RPBE), the mean absolute error was 0.41 eV (46% of the mean size) in rev-vdW-DF2, 0.50 (55%) in r²SCAN+rVV10, 0.35 (39%) in optB88-vdW and 0.16 (18%) in RPBE. On average rev-vdW-DF2 put the 7 from the gas 0.56 eV (77%) too low, the 5 splittings on the surface 0.29 eV (31%) too low and the 3 recombinations 0.28 eV (22%) too high. In rev-vdW-DF2, 29 differences between them of over 0.2 eV (0.87 on average) were 58% off, and 86% had the right sign. So rev-vdW-DF2 missed our pass mark (0.2 eV and 25%, with differences under 50% off and 85% right in sign). RPBE met it. Trends between faces are barely tested. No measured case had a halogen, a precursor or a large ligand, or was on Mo or a silicide.", "In all 26 whole reactions that were checked against tabulated enthalpies (of metal halides, carbonyls and RuO₄), all four methods put the way from the gaseous precursor to the film too far uphill, by a mean 1.6 to 1.9 eV a molecule (47% to 57% of the mean size). Their spread doesn't show this error, and how it's shared among the steps is unknown.", "That check is of clean faces. Among spectators only two values were checked, water's binding among O on Ru and CO's barrier to burning among O on Rh (with 0.44 of a layer, against the measured 0.5), and the mean absolute error was 0.18 eV (20% of the mean size) in rev-vdW-DF2, 0.33 (37%) in r²SCAN+rVV10, 0.18 (21%) in optB88-vdW and 0.27 (30%) in RPBE. These are too few for a pass.", "A lower arrangement may exist. A fragment that is no step's reactant has seldom had such a start.", "Of 161 random states and tops on covered faces, a search twice as long from another seed found one lower by over 0.1 eV for 29 (18%), by 1.12 eV at most, and only a higher one for 25. It found one for 1 of the 2 that had none.", "In 14 random cases with no spin in the narrower cells, VASP's r²SCAN+rVV10 gave the saddles' heights over their two ends within 0.008 eV of this program's on average (1.0% of their mean size), and 0.04 eV at worst."], "outcome": "The top is a saddle that was converged on DFT's forces, with a negative curvature along its mode. DFT relaxations from its two sides gave the structures before and after it. Those could stop at 0.05 eV/Å, so either may be a shelf and no true minimum.", "top_above_the_reactants_eV": {"covered": {"rev-vdW-DF2": 0.3, "r²SCAN+rVV10": 0.29, "optB88-vdW": 0.31, "RPBE": 0.69, "range": "0.40 eV, 101% of their mean size (0.02 eV without RPBE)"}, "clean": {"rev-vdW-DF2": 0.56, "r²SCAN+rVV10": 0.62, "optB88-vdW": 0.45, "RPBE": 0.01}}, "top_above_the_free_molecule_eV": {"covered": {"rev-vdW-DF2": -0.95, "r²SCAN+rVV10": -1.4, "optB88-vdW": -0.91, "RPBE": 2.14, "range": "3.54 eV, 262% of their mean size (0.49 eV without RPBE)", "signs": "differ, but only by RPBE's"}, "clean": {"rev-vdW-DF2": -2.51, "r²SCAN+rVV10": -3.02, "optB88-vdW": -2.41, "RPBE": 0.31}}, "rise_of_the_top_from_the_clean_face_eV": {"rev-vdW-DF2": 1.55, "r²SCAN+rVV10": 1.62, "optB88-vdW": 1.5, "RPBE": 1.83, "range": "0.33 eV, 20% of their mean size (0.12 eV without RPBE)", "signs": "agree"}, "entrance": "PET-MAD pressed the molecule through the layer onto the slab and lifted it off in several ways, and DFT relaxed only the highest point of the lowest one or two, with the height of its centre held and springs that keep its bonds from stretching far, which can raise it. A point whose layer then moved by over 0.8 Å is passed over, so the easiest way in may be lower. It lay 3.9 Å from the slab, and at -0.18 eV against the free molecule in rev-vdW-DF2. So no clear barrier over the gas was seen, but the potential may hide one further in.", "rates": {"about": "By transition-state theory, at kT/h over the highest in free energy of the top and the two sides, with no tunnelling, diffusion or count of equivalent paths. Where two fragments meet, a constant is per site, and is to be multiplied by both coverages. The adsorbate's atoms vibrate harmonically on a rigid slab, with imaginary modes and those under 50 cm⁻¹ raised to that, which understates the entropy of what is loosely bound. They leave out the layer's own vibrations and the entropy of its arrangements. The products apart have no energy here, so no rise to them is counted.", "°C": [200, 300, 400], "forward": {"rev-vdW-DF2_zero_point_change_to_the_top_eV": -0.11, "rev-vdW-DF2_prefactor_over_the_top_at_300_°C_per_s": "4.9e+12", "log10_rate_constant_per_s": {"rev-vdW-DF2": [10.5, 11.0, 11.3], "r²SCAN+rVV10": [10.7, 11.1, 11.4], "optB88-vdW": [10.4, 10.9, 11.2], "RPBE": [6.4, 7.5, 8.4], "range": [4.3, 3.6, 3.0], "range_without_RPBE": [0.3, 0.2, 0.2]}}, "from_the_gas": {"about": "Of an ideal gas that is trapped at every collision, and then either leaves or takes this step, on 15 sites a nm². It assumes a free way to where the path begins, which may be a ready hole in the layer, so the real chance may be orders of magnitude lower.", "collisions_per_site_and_s_at_10_Pa": [4800.0, 4300.0, 4000.0], "log10_chance_per_collision_if_the_way_in_is_free": {"rev-vdW-DF2": [0.0, 0.0, 0.0], "r²SCAN+rVV10": [0.0, 0.0, 0.0], "optB88-vdW": [0.0, 0.0, 0.0], "RPBE": [-26.4, -22.6, -19.9], "range": [26.4, 22.6, 19.9], "range_without_RPBE": [0.0, 0.0, 0.0]}}}, "in_rev-vdW-DF2": {"apart": {"Ru(EtCp)2*": "Ru to 3 Ru; C to 1 Ru (×5)"}, "along_the_path": {"before": {"eV_against_the_top_on_the_structures_mesh": -0.05, "parting_C26–H27_Å": 1.24, "bonded": "Ru to 3 Ru; C to 1 Ru (×4); H to 1 Ru; C to 2 Ru"}, "top": {"eV_against_the_top_on_the_structures_mesh": 0.0, "parting_C26–H27_Å": 1.46, "bonded": "Ru to 3 Ru; C to 1 Ru (×4); H to 1 Ru; C to 2 Ru"}, "after": {"eV_against_the_top_on_the_structures_mesh": -0.75, "parting_C26–H27_Å": 2.65, "bonded": "Ru to 3 Ru; C to 1 Ru (×4); H to 1 Ru; C to 2 Ru"}}, "at_the_top": {"bonds_to_the_slab_Å": {"Ru1–Ru(s)": [2.67, 2.69, 3.14], "C25–Ru(s)": [2.35], "C26–Ru(s)": [2.38], "H27–Ru(s)": [1.84], "C28–Ru(s)": [2.26, 2.49], "C30–Ru(s)": [2.24], "C32–Ru(s)": [2.27]}, "own_bonds_Å": {"C2–C6": 1.53, "Ru1–C9": 2.25, "C6–C9": 1.5, "Ru1–C10": 2.23, "C9–C10": 1.44, "Ru1–C12": 2.22, "C10–C12": 1.44, "Ru1–C14": 2.21, "C12–C14": 1.42, "Ru1–C16": 2.23, "C9–C16": 1.43, "C14–C16": 1.44, "C18–C22": 1.53, "C22–C25": 1.5, "Ru1–C26": 2.15, "C25–C26": 1.44, "Ru1–H27": 1.78, "C26–C28": 1.46, "C28–C30": 1.45, "C25–C32": 1.44, "C30–C32": 1.42}, "bader_charge_e": -0.31, "bader_charges_e": {"Ru1": 0.4, "C2": 0.02, "C6": 0.07, "C9": -0.07, "C10": -0.14, "C12": -0.09, "C14": -0.09, "C16": -0.11, "C18": 0.04, "C22": 0.03, "C25": -0.09, "C26": -0.2, "C28": -0.17, "C30": -0.1, "C32": -0.11}, "work_function_eV": {"the_layer_alone": 3.76, "with_it": 3.22}, "wavenumbers_cm-1": "556i 40 46 68 76 82 91 104 106 126 150 154 181 193 218 228 240 261 290 326 335 344 359 371 426 457 548 550 557 582 613 618 729 747 749 760 771 784 800 815 818 848 855 866 881 912 962 968 992 997 1017 1019 1034 1041 1043 1044 1055 1101 1176 1181 1209 1213 1245 1253 1271 1292 1302 1325 1339 1352 1354 1358 1369 1374 1399 1406 1408 1433 1438 1443 1447 1451 2633 2886 2925 2928 2932 2933 2945 2993 2996 3003 3005 3120 3126 3132 3140 3144 3150", "to_the_nearest_spectators_Å": ["H11–H(l) 2.32", "H7–H(l) 2.36", "H13–H(l) 2.43"], "structure_Å": "Ru1 0.00 0.00 1.56; C2 0.18 -3.56 3.48; H3 -0.07 -4.62 3.62; H4 0.79 -3.24 4.34; H5 0.77 -3.48 2.56; C6 -1.10 -2.73 3.36; H7 -1.70 -3.09 2.51; H8 -1.72 -2.87 4.27; C9 -0.89 -1.25 3.21; C10 -1.88 -0.32 2.72; H11 -2.87 -0.59 2.37; C12 -1.40 1.02 2.95; H13 -1.93 1.93 2.68; C14 -0.12 0.92 3.56; H15 0.52 1.75 3.85; C16 0.20 -0.48 3.73; H17 1.10 -0.87 4.18; C18 3.91 -1.93 3.47; H19 3.88 -3.02 3.56; H20 3.39 -1.49 4.33; H21 4.97 -1.62 3.52; C22 3.28 -1.49 2.15; H23 3.82 -2.03 1.32; H24 2.25 -1.87 2.05; C25 3.22 -0.01 1.96; C26 2.03 0.72 1.61; H27 1.44 -0.06 0.52; C28 2.36 2.14 1.71; H29 1.58 2.92 1.77; C30 3.72 2.25 2.19; H31 4.23 3.18 2.43; C32 4.25 0.94 2.30; H33 5.26 0.70 2.64; Ru(s) 0.54 -0.36 -1.05; Ru(s) -0.63 -2.53 -0.20; Ru(s) -1.96 -0.19 -0.24; Ru(s) 3.77 1.36 0.13; Ru(s) 2.41 3.79 -0.15; H(l) -4.55 -0.02 0.88; H(l) -1.93 -4.80 0.90; H(l) -2.36 4.09 1.66"}}, "notes": ["In RPBE the reactant lies above the free molecule at this structure, so barriers and rates from that state mean little there."], "doubts": ["Some of these results are doubtful; see the notes after them."], "notes_on_the_results": {"doubts": ["Ru(EtCp)2* has a ring that lies on the surface, and holds its Ru by only one carbon, so it's well on the way to splitting.", "In rev-vdW-DF2 1 of 7 starts of Ru(EtCp)2* didn't stay as they were. The lowest of those became Ru(EtCp)* + (EtCp)*, 0.44 eV below the given state, which may be short-lived.", "Ru(EtCp)2* on the clean face has a ring that lies on the slab, and holds its Ru by only one carbon, so it's well on the way to splitting."]}, "run_times": ["a search for a fragment's layers with the learned potential PET-MAD (170 atoms): 4,888 s on 16 vCPUs (AMD EPYC).", "anneals by molecular dynamics, and relaxations with a learned potential, and not DFT (120 atoms): 128 s on one shared H100.", "relaxations with a learned potential, and not DFT (120 atoms): 1 s on one shared H100.", "rev-vdW-DF2 relaxation of a slab in our DFT code, 5 runs (120 atoms): 231 to 548 s each on 16 vCPUs (AMD EPYC, Intel Xeon).", "rev-vdW-DF2 single point on a slab in our DFT code, with a search for lower electronic states, 4 runs (120 to 153 atoms): 63 to 709 s each on 16 vCPUs (AMD EPYC, Intel Xeon).", "a search for a fragment's poses with the learned potential PET-MAD (133 atoms): 1,521 s on 16 vCPUs (AMD EPYC).", "a search for a step's saddles with the learned potential PET-MAD, 2 runs (133 to 153 atoms): 2,207 to 2,246 s each on 16 vCPUs (AMD EPYC).", "a search for a fragment's poses among spectators with the learned potential PET-MAD (153 atoms): 2,738 s on 16 vCPUs (Intel Xeon).", "rev-vdW-DF2 search for a saddle and its ends in our DFT code, with the learned potential PET-MAD choosing the steps (153 atoms): 1,654 s on 16 vCPUs (AMD EPYC).", "r²SCAN+rVV10 single point on a slab in our DFT code, with a search for lower electronic states, 2 runs (120 to 153 atoms): 257 to 463 s each on 16 vCPUs (AMD EPYC, Intel Xeon).", "optB88-vdW single point on a slab in our DFT code, with a search for lower electronic states, 2 runs (120 to 153 atoms): 94 to 160 s each on 16 vCPUs (AMD EPYC, Intel Xeon).", "RPBE single point on a slab in our DFT code, with a search for lower electronic states, 2 runs (120 to 153 atoms): 59 to 62 s each on 16 vCPUs (AMD EPYC).", "rev-vdW-DF2 force constants of an adsorbate by finite differences in our DFT code, 6 runs (153 atoms): 1,064 to 3,227 s each on 16 vCPUs (AMD EPYC, Intel Xeon)."]}